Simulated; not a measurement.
{"formula": "BaSc2Si3O10", "space_group": "P2_1/m", "property": "vacancy", "of": {"defect": "O vacancy", "site": ["O", "4f", 0.4587, 0.1424, 0.1686], "charge": 0}, "method": {"name": "r²SCAN supercell, relaxed in a fixed cell", "program": "dft", "known_error": "In 25 pure metals the vacancy's energy was 0.3 eV from the measured one on average and up to 1.1 eV off, and O's in twelve oxides 0.8 eV and up to 1.9; no alloy or metallic compound was checked, and of magnetic compounds only two oxides, whose O vacancies were 0.3 and 0.9 eV too high."}, "notes": ["It is in a supercell of 128 atoms that repeats every 10.7 Å.", "In the compound the chemical potential of O is at most its element's, and wherever it is lower, the vacancy costs less by as much.", "Only the neutral defect was calculated, though in a crystal with a gap a charged one may cost less.", "An element's sites are numbered in the order in which the structure lists them.", "The remaining notes are on the crystal's structure and ground state.", "The gap in r²SCAN is typically 20 to 30% too narrow, by our tests."], "structure": {"cell": {"a": 5.281, "b": 11.948, "c": 6.602, "beta": 107.19}, "sites": [["Ba", "2e", 0.2396, 0.25, 0.4758], ["Sc", "4f", 0.1518, 0.6018, 0.1777], ["Si", "2e", 0.427, 0.25, 0.0121], ["Si", "4f", 0.3028, 0.5537, 0.7104], ["O", "2e", 0.1238, 0.25, 0.8614], ["O", "2e", 0.6539, 0.25, 0.8928], ["O", "4f", 0.102, 0.5424, 0.8577], ["O", "4f", 0.1482, 0.6116, 0.4865], ["O", "4f", 0.4566, 0.0608, 0.6989], ["O", "4f", 0.4587, 0.1424, 0.1686]], "relaxed_in": "r²SCAN", "starting_structure": "a measured one from the Crystallography Open Database"}, "values": {"formation_energy_with_its_atom_put_in_its_element_eV": 5.56, "the_same_with_no_atom_moved_eV": 6.59, "element_as": "O₂ molecules", "change_of_net_moment_muB": 0.0}, "ground_state": {"method": "r²SCAN", "program": "dft", "energy_above_hull_meV_per_atom": 0, "magnetic_order": "none"}, "notes_on_the_results": {"notes": ["Of the sites that DFT relaxed, the cheapest is O6.", "Relaxing moves the nearest atoms: 2 Si by 0.27 Å inwards on average. The distances that shorten by 0.4 Å or more, to under 3.6 Å, are 1 Si–Si from 3.06 to 2.44 Å, 2 O–Si from 3.82 to 3.33 Å, 1 O–Si from 4.14 to 3.53 Å and 1 O–O from 3.92 to 3.43 Å.", "The crystal's gap in r²SCAN is 5.42 eV, and the vacancy leaves 2.0 electrons in it, about 0.7 eV above the valence band.", "A learned potential (PET-OMat) gave DFT its first guesses, and found no other low minimum by pushing the atoms around this vacancy. From the undistorted crystal, DFT reached the same energy. Also relaxed: O5, 0.44 eV higher (its largest move is Si's 0.23 Å and its highest filled level lies about 2.0 eV above the valence band); O2, 0.59 eV higher (its largest move is Si's 0.20 Å and its highest filled level lies about 1.6 eV above the valence band); O4, 0.63 eV higher (its largest move is Si's 0.23 Å and its highest filled level lies about 2.1 eV above the valence band); O1, 0.64 eV higher. A further site was relaxed only with that potential, which puts O3 higher, though it can misrank them."]}, "run_times": {"this_property": ["The learned potential PET-OMat, relaxations of a supercell with a vacancy (127 atoms, 6 defect positions): 2.4 min on 16 vCPUs (AMD EPYC).", "r²SCAN relaxation in a fixed cell, 7 runs (4 k-points): from 30 s (127 atoms, 5 steps) to 50 s (127 atoms, 8 steps) on 16 vCPUs (AMD EPYC), summing to 4.6 min.", "r²SCAN single point, 19 runs: from 16 s (32 atoms, 48 k-points) to 69 s (127 atoms, 4 k-points, spin-polarised) on 16 vCPUs (AMD EPYC), summing to 13 min.", "r²SCAN single point (32 atoms, 16 k-points): 16 s on 4 vCPUs (AMD EPYC).", "Together these used 5.3 vCPU-hours.", "Its runs, timed or not, include those on the perfect crystal, but not any shared ones behind its element's energy."]}}